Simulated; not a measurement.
{"formula": "Ba3SrBi2S", "space_group": "Immm", "property": "relaxed structure and formation energy", "method": {"name": "r²SCAN+rVV10", "program": "our DFT code", "known_error": "On compounds with a large volume per atom in our tests, it missed measured formation enthalpies by 0.06 eV per atom and volumes by 1.7% on average. Its competing phases and elements may have used one too. Put on one zero, their energies agreed within 0.13 meV per atom in nine of ten, but about one magnetic run in fifty ended in another state."}, "notes": ["A learned potential took the relaxation's first steps, and DFT finished it. No distortion of lower symmetry was looked for, except any that an order of spins or orbitals brings, so the crystal may be unstable against one.", "The values with spin–orbit coupling rest on a further run, with no atom moved. All the others leave it out. In our tests on six compounds, our DFT code and VASP differed by 0.01 eV per atom on average in the coupling's effect on the formation energy.", "The hull is built from a list of measured and predicted phases of these elements, in the same method. Most of those were relaxed by a learned potential and then loosely by DFT, which in a few left the potential's cell as it was.", "Without spin–orbit coupling, which lowers free atoms of Tl, Pb, Bi and Po, the cohesive energy is too high.", "A label such as Ba1 counts that element's sites, in the structure's order.", "Our list of phases has no other structure of this formula, so none was compared.", "Its two gaps alone don't show whether spin–orbit coupling has inverted the bands.", "Without spin–orbit coupling, the gap in r²SCAN+rVV10 of a compound of Pb, Bi or Po can be far wider than the real one, as it is in PbTe and Bi₂Te₃.", "With spin–orbit coupling a gap in r²SCAN+rVV10 is usually too narrow, unless the bands are inverted, so it needn't be nearer the real one than the gap without."], "values": {"formation_energy_eV_per_atom": -1.473, "energy_above_hull_meV_per_atom": 79, "cohesive_energy_eV_per_atom": 3.87, "band_gap_eV": 0.84, "gap_is_direct": false, "least_direct_gap_eV": 0.87, "density_g_per_cm3": 5.36, "volume_Å3_per_atom": 42.03, "magnetic_order": "none", "formation_energy_with_spin_orbit_eV_per_atom": -1.458, "band_gap_with_spin_orbit_eV": 0.41, "least_direct_gap_with_spin_orbit_eV": 0.51, "dimensions_of_bonding": 3, "is_polar": false, "nearest_neighbours_Å": {"Sr–S": 2.78, "Ba–S": 2.88, "Ba–Bi": 3.52}, "neighbours": {"Ba1": "2 S at 2.88 Å (180° apart) and 4 Bi at 3.69 Å", "Ba2": "1 S at 3.23 Å and 5 Bi (1 at 3.52 and 4 at 4.08 Å)", "Sr": "2 S at 2.78 Å (180° apart) and 4 Bi at 3.77 Å", "Bi": "7 Ba (1 at 3.52, 2 at 3.69 and 4 at 4.08 Å) and 2 Sr at 3.77 Å", "S": "2 Sr at 2.78 Å and 4 Ba (2 at 2.88 and 2 at 3.23 Å) [SSr₂Ba₄ octahedron, uneven bonds]"}, "lowest_mixture_of_other_formulas": [{"formula": "Ba3Bi2", "space_group": "I-42d", "share_of_atoms": 0.714, "formation_energy_eV_per_atom": -1.177, "structure_is_by_analogy": true}, {"formula": "SrS", "space_group": "Fm-3m", "share_of_atoms": 0.286, "formation_energy_eV_per_atom": -2.489, "structure_is_from": "the Materials Project"}], "energy_above_that_mixture_meV_per_atom": 79}, "structure": {"cell": {"a": 5.567, "b": 5.757, "c": 18.362}, "sites": [["Ba", "2a", 0, 0, 0], ["Ba", "4j", 0.5, 0, 0.324], ["Sr", "2c", 0.5, 0.5, 0], ["Bi", "4j", 0.5, 0, 0.1323], ["S", "2d", 0.5, 0, 0.5]], "relaxed_in": "r²SCAN+rVV10", "before_relaxation": {"source": "a calculated one from the Alexandria database", "space_group": "Immm", "cell": {"a": 5.619, "b": 5.839, "c": 18.584}, "sites": [["Ba", "2a", 0, 0, 0], ["Ba", "4j", 0.5, 0, 0.3241], ["Sr", "2c", 0.5, 0.5, 0], ["Bi", "4j", 0.5, 0, 0.1327], ["S", "2d", 0.5, 0, 0.5]]}}, "notes_on_the_results": {"notes": ["The formation energy is relative to bcc Ba, fcc Sr (ferromagnetic in r²SCAN+rVV10, unlike the real metal; the moments lower that metal by about 8 meV per Sr atom), rhombohedral Bi and orthorhombic S₈.", "No moments survive from a start with parallel spins.", "The band gap is indirect, from a point near k = (0.1, 0, 0) to the zone-boundary point k = (0, 0, 1). The least direct gap lies at the zone-boundary point k = (0, 0, 1). Here k is in the reciprocal axes of the conventional cell."]}, "run_times": {"relaxation_and_ground_state": ["The learned potential PET-MAD, first guess at the structure, which DFT may not use (7 atoms): 12 s on 4 vCPUs (AMD EPYC).", "Our DFT code, r²SCAN+rVV10 single point, 2 runs (7 atoms): 10 s (32 k-points, spin-polarised) and 10 s (36 k-points) on 4 vCPUs (AMD EPYC).", "Our DFT code, r²SCAN+rVV10 relaxation (7 atoms, 64 k-points, 6 steps): 19 s on 4 vCPUs (AMD EPYC).", "Our DFT code, r²SCAN+rVV10 relaxation (7 atoms, 147 k-points, 2 steps): 7 s on 16 vCPUs (AMD EPYC).", "Our DFT code, r²SCAN+rVV10 single point with band energies (7 atoms, 72 k-points, bands at 94 k-points): 10 s on 16 vCPUs (Intel Xeon).", "Our DFT code, r²SCAN+rVV10 single point with band energies (7 atoms, 72 k-points, bands at 11 k-points): 12 s on 4 vCPUs (AMD EPYC).", "Our DFT code, r²SCAN+rVV10+SOC single point with band energies, 2 runs (7 atoms, 36 k-points): 12 s (bands at 9 k-points) and 12 s (with a search for the band edges over many further k-points) on 16 vCPUs (AMD EPYC).", "Together these used 15 vCPU-minutes."]}}